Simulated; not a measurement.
{"title": "Diffusion of Sc through Ru₂Al₃, by Al vacancies", "series": ["Guests in Ru₂Al₃, on the Al site", "Sc in intermetallic compounds, on a host atom's site"], "method": "Plane-wave PAW DFT in our DFT code, in a neutral periodic cell of the ideal crystal, of fixed size, at 0 K, with no zero-point energy or spin–orbit coupling. The learned potential PET-MAD-S 1.6 proposed starting structures, and gives none of the values. r²SCAN relaxed them with quicker settings: a 2×2×2 k-mesh, a smearing of 0.2 eV, coarser grids, larger cores for a host's late metals, and plane waves that fade out around 390 eV. r²SCAN's energies are single points at those structures, on a 5×5×5 mesh (interpolated from a coarser one) with that cutoff at 450 eV and a search for lower electronic and magnetic states, and are extrapolated from a smearing of 0.1 eV to none. PBEsol, RPBE and optB86b-vdW gave single points on the coarse mesh, with spin only where r²SCAN has moments and with those structures stretched to each one's own lattice, and take r²SCAN's correction for the mesh.", "search": "The potential found 21 forms and tried 75 paths between them. r²SCAN then made 25 relaxations, screened the saddles that could matter by single points, and made 4 climbing-image elastic bands, from bent starts. No saddle's vibrations were calculated. The search allows one vacancy, within 5.0 Å of the guest, and at most one host atom on a wrong site, so it leaves out clusters of vacancies. This is diffusion through the perfect lattice, while in a real film grain boundaries are often much faster.", "definitions": "The migration barrier is the highest saddle of the lowest path found on which the guest can travel without end, over the defect's lowest form. The pair has to travel as a whole, so the vacancy must also get round the guest, or leave it and come back. A binding energy is positive where the two attract. The activation energies are the highest saddle over the lone guest on its site, with and without the cost of making the vacancy, and hold at low temperature while few guests are paired. But where a vacancy costs less than the binding energy, most guests on these sites are paired in equilibrium, so the one with equilibrium vacancies counts from the pair, and equals the migration barrier. Clusters aren't allowed for. A guest that prefers another sort of site has to pay that difference too. A removed host atom goes to a reservoir at either of two limits. Each is where the host meets that pure element (hexagonal close-packed Ru; face-centred cubic Al) or, if that comes first, where the other element's vacancies cost nothing. Each method has its own limits, which are named as in r²SCAN. These are outer bounds, which ignore antisites, the host's other compounds and any that the guest would form. A relaxation volume is by how much the defect would swell the crystal at a fixed shape (which the bulk modulus also assumes), and directions are on the conventional cell's three axes.", "known_errors": "Against measurements, the main method's activation energies with equilibrium vacancies, taken at a pure element's chemical potential or midway between the two and not at these records' narrower limits, were 51% off on average (2.25 eV, and at worst 101% too high, for Mo in MoSi₂) for 10 cases in TiC, ZrC, NbC, NiAl, MoSi₂, TiSi₂, CoSi₂ and TiN, and 9 were too high. That misses our mark for the values. The other functionals erred alike. The cell's size and the search's limits explain a part. The rest, which wasn't tested, is probably that real samples are off stoichiometry, and diffuse by clusters of defects or along boundaries. So diffusion in a real film may be many decades faster. The barrier wasn't checked apart from the other terms. In tests, a final mesh 1.6 times as dense moved 9 barriers by 0.01 eV on average (0.4% of their size, and 0.03 eV at most), and 21 vacancies' formation energies by 0.03 eV on average (1.4% of their size, and 0.13 eV at most). Cells of twice the size moved 14 barriers by 0.09 eV on average (3.0% of their size, and 0.39 eV at most), and 12 vacancies' formation energies by 0.07 eV on average (2.3% of their size, and 0.29 eV at most). VASP in our DFT code's place moved 7 barriers by 0.01 eV on average (0.3% of their size, and 0.02 eV at most), and 4 vacancies' formation energies by 0.01 eV on average (0.3% of their size, and 0.02 eV at most). The search can miss a lower path or form. Of 53 routes that a test searched again, twice as hard and with other potentials, 4 ended with a saddle or a resting form over 0.1 eV lower, and 2 with one that much higher, by up to 23% of the barrier. Binding energies are less sure in proportion. The denser mesh moved 7 of them by 0.03 eV on average (9% of their size, and 0.06 eV at most), and the larger cells moved 10 by 0.04 eV (10%, and 0.14 eV at most).", "doubts": ["Some of these results are doubtful; see the notes after them."], "host": {"name": "Ru₂Al₃", "structure": "Os₂Al₃ type", "space_group": "I4/mmm (139)", "r²SCAN lattice constants, Å": [3.077, 3.077, 14.287], "r²SCAN bulk modulus, GPa": 194, "supercell": "125 sites, at least 13.01 Å from their images", "formation energy, eV per atom": {"r²SCAN": -0.77, "PBEsol": -0.67, "RPBE": -0.67, "optB86b-vdW": -0.67}, "r²SCAN mean Bader charges, e": {"Ru": -2.96, "Al": 1.98}, "r²SCAN chemical potentials, in eV from the pure elements'": {"Ru-rich": {"Ru": 0.0, "Al": -1.28}, "Al-rich": {"Ru": -1.91, "Al": 0.0}}}, "values": {"migration barrier, eV": {"r²SCAN": 1.34, "PBEsol": 1.18, "RPBE": 1.14, "optB86b-vdW": 1.13}, "vacancy's formation energy, eV": {"against pure Al": {"r²SCAN": 3.28, "PBEsol": 3.15, "RPBE": 2.89, "optB86b-vdW": 2.98}, "Ru-rich": {"r²SCAN": 2.0, "PBEsol": 2.03, "RPBE": 1.77, "optB86b-vdW": 1.87}, "Al-rich": {"r²SCAN": 3.28, "PBEsol": 3.15, "RPBE": 2.89, "optB86b-vdW": 2.98}}, "activation energy with equilibrium vacancies, eV": {"Ru-rich": {"r²SCAN": 3.23, "PBEsol": 3.11, "RPBE": 2.83, "optB86b-vdW": 2.94}, "Al-rich": {"r²SCAN": 4.51, "PBEsol": 4.23, "RPBE": 3.95, "optB86b-vdW": 4.06}}, "binding energy of the lowest pair, eV": {"r²SCAN": 0.1, "PBEsol": 0.1, "RPBE": 0.08, "optB86b-vdW": 0.05}, "activation energy at a fixed concentration of vacancies, eV": {"r²SCAN": 1.23, "PBEsol": 1.08, "RPBE": 1.06, "optB86b-vdW": 1.08}, "the path's highest hop that moves the guest": {"in which": "the guest moves 2.24 Å", "its top over the lowest pair, eV": {"r²SCAN": 0.69, "PBEsol": 0.64, "RPBE": 0.61, "optB86b-vdW": 0.64}}, "directions": "That barrier is for travel within the (0 0 1) plane or any equivalent. A vacancy that goes further than 5.0 Å from the guest wasn't tried, and might open more directions at that barrier.", "migration barrier in all three dimensions (an upper bound), eV": {"r²SCAN": 3.76, "PBEsol": 3.67, "RPBE": 3.35, "optB86b-vdW": 3.47}, "agreement": "r²SCAN, PBEsol, RPBE and optB86b-vdW put the migration barrier from 1.13 to 1.34 eV, a spread of 16% of r²SCAN's value."}, "rates": {"about": "Each is log₁₀ of a rate in s⁻¹, as ν exp(−E/kT) with that functional's energy. ν is 6.1 THz, the frequency in a sine-shaped well of the limiting hop's r²SCAN height, length and mass. That leaves out the entropy and the number of equivalent hops, which can add two or more decades, and an error of 0.1 eV is 0.75 decades at 400 °C.", "one pair's passages over the highest saddle": {"100 °C": {"r²SCAN": -5.3, "PBEsol": -3.2, "RPBE": -2.7, "optB86b-vdW": -2.5}, "400 °C": {"r²SCAN": 2.8, "PBEsol": 3.9, "RPBE": 4.2, "optB86b-vdW": 4.3}, "800 °C": {"r²SCAN": 6.5, "PBEsol": 7.2, "RPBE": 7.4, "optB86b-vdW": 7.5}}}, "the lowest form, in r²SCAN": {"form": "The guest is on a site of Al, 0.23 Å from its centre. Empty site: Al (2.5 Å from the guest).", "guest's nearest atoms' distances, Å": {"Ru": [2.58, 2.62, 2.62, 2.76, 2.8], "Al": [2.74, 2.74, 2.82, 2.91, 2.91, 2.93, 3.18, 3.18]}, "guest's Bader charge, e": 1.46, "guest's Bader volume, Å³": 9.9, "guest's moment, μB": 0.0, "relaxation volume, Å³": -0.3, "atoms around the guest (x y z from it, Å)": "Ru -1.43 1.43 1.60; Ru 1.67 1.44 1.42; Ru -1.44 -1.67 1.42; Al 1.72 1.46 -1.55; Al -1.46 -1.73 -1.55; Ru 1.68 -1.68 1.40; Ru 0.13 -0.14 -2.79; Al 1.69 -1.69 -1.51; Al 0.08 2.91 0.10; Al -2.91 -0.08 0.10; Al 0.17 -0.17 2.92; Al 3.18 -0.13 0.13; Al 0.13 -3.18 0.13"}, "the highest saddle, in r²SCAN": {"on a hop in which": "an atom of Al moves 2.53 Å", "that atom's nearest atoms' distances, Å": {"Ru": [2.44, 2.49, 2.96, 3.07, 3.14], "Al": [2.54, 2.55, 2.65], "Sc": [2.69]}, "guest's nearest atoms' distances, Å": {"Ru": [2.56, 2.59, 2.59, 2.66, 2.8], "Al": [2.69, 2.74, 2.75, 2.82, 2.84, 2.98, 3.0, 3.06]}, "guest's Bader charge, e": 1.41, "guest's Bader volume, Å³": 9.4, "guest's moment, μB": 0.0, "relaxation volume, Å³": 0.7, "atoms around the guest (x y z from it, Å)": "Ru -1.51 -1.57 1.34; Ru -1.52 1.59 1.35; Ru 1.67 1.52 1.26; Ru 1.63 -1.55 1.42; Al 2.42 -0.85 -0.84; Al -1.52 1.60 -1.63; Al -1.53 -1.59 -1.63; Ru 0.11 -0.01 -2.79; Al 1.69 1.59 -1.60; Al 0.06 0.03 2.84; Al 0.15 -2.97 -0.02; Al -3.00 0.02 0.04; Al 0.08 3.06 0.03"}, "path": {"about": "Energies here are r²SCAN's with the quicker settings, over form A, which is the lowest with the final ones. These hops can be repeated without end, and each round advances the guest by 1.54 Å along [1 0 0] on average.", "forms": {"A": {"energy, eV": 0.0, "form": "The guest is on a site of Al, 0.23 Å from its centre. Empty site: Al (2.5 Å from the guest)."}, "B": {"energy, eV": 0.49, "form": "The guest is on a site of Al, 0.01 Å from its centre. Empty site: Al (3.1 Å from the guest)."}}, "hops": [{"from": "A", "to": "B", "in which": "an atom of Al moves 2.53 Å", "top, eV": 1.35}, {"from": "B", "to": "A", "in which": "an atom of Al moves 2.53 Å", "top, eV": 1.35}, {"from": "A", "to": "A", "in which": "the guest moves 2.24 Å", "top, eV": 0.7}]}, "notes_on_the_results": {"doubts": ["A host atom's hop limits the path, and atoms can take wrong sites well under its top. Cycles with two host atoms on wrong sites weren't tried, so the barrier is an upper bound."]}, "run_times": ["r²SCAN relaxation of the perfect supercell, in our DFT code (125 atoms): 48 s on 16 vCPUs (AMD EPYC).", "r²SCAN single points at the full cutoff, on the fine mesh with a search for lower electronic states, and on the coarse mesh, in our DFT code, 8 runs (124 to 125 atoms): 29 to 46 s each on one H100.", "single points in PBEsol, RPBE, optB86b-vdW, in our DFT code, 4 runs (124 to 125 atoms): 10 to 34 s each on one H100.", "relaxations of a reference crystal or molecule in each functional, in our DFT code, 8 runs (1 to 5 atoms): 5 to 53 s each on 8 vCPUs (AMD EPYC).", "a search for forms and paths with the learned potential PET-MAD-S 1.6, which only proposes structures (124 atoms): 968 s on 8 vCPUs (Intel Xeon).", "a stretch of the search for the lowest path, which is many r²SCAN relaxations and elastic bands, in our DFT code (124 atoms): 182 s on one H100.", "a search for single sites' forms with the learned potential PET-MAD-S 1.6, which only proposes structures, 2 runs (124 to 125 atoms): 96 to 643 s each on 4 vCPUs (AMD EPYC, Intel Xeon).", "r²SCAN relaxations of one site, in our DFT code, 2 runs (124 to 125 atoms): 103 to 258 s each on 8 vCPUs (AMD EPYC, AMD EPYC 9755)."]}